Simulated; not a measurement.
{"formula": "C16H17BrClNO2", "space_group": "P-1", "property": "relaxed structure and formation energy", "method": {"name": "r²SCAN+rVV10", "program": "dft", "known_error": "On molecular and organic crystals with hydrogen in our tests, none with a Hubbard U, it put 14 formation energies 0.1 eV per atom below their measured enthalpies, and made volumes 5% too small, on average. Its competing phases and elements may have used any of our builds. Put on one zero, their energies agreed within 0.13 meV per atom in nine of ten, but about one magnetic run in fifty ended in another state."}, "notes": ["The hull is built from a list of measured and predicted phases of these elements, in the same method. Most of those were relaxed by a learned potential and then loosely by DFT, which in a few left the potential's cell as it was.", "The formation energy leaves out zero-point energy, which matters with so much hydrogen.", "The cohesive energy is relative to free atoms, and not to free molecules.", "An organic compound can lie far above the hull and still keep, since its bonds change only over high barriers.", "The groups are judged by their atoms' distances, and leave out bonds to metals.", "A label such as C1 counts that element's sites, in the structure's order.", "The formation energy is relative to graphite, H₂ molecules, O₂ molecules, N₂ molecules, solid Br₂ and Cl₂ molecules.", "Our list of phases has no other structure of this formula, so none was compared.", "In a crystal of molecules, the gap in r²SCAN+rVV10 was typically 35 to 45% narrower than by G₀W₀ in our tests."], "values": {"formation_energy_eV_per_atom": -0.156, "energy_above_hull_meV_per_atom": 220, "cohesive_energy_eV_per_atom": 4.8, "band_gap_eV": 4.29, "gap_is_direct": false, "least_direct_gap_eV": 4.31, "density_g_per_cm3": 1.62, "volume_Å3_per_atom": 9.97, "magnetic_order": "none", "covalent_groups_of_non_metals_per_formula_unit": {"C16H17BrClNO2": 1}, "dimensions_of_bonding": 0, "is_polar": false, "nearest_neighbours_Å": {"H–O": 0.98, "C–H": 1.08, "C–O": 1.23, "C–C": 1.33, "C–N": 1.35, "C–Cl": 1.82, "C–Br": 1.91}, "neighbours": {"C1": "1 H at 1.08 Å and 2 C at 1.33 and 1.50 Å (C–C–C 122°)", "C2": "3 H at 1.09 Å and 1 C at 1.53 Å", "C3": "2 C at 1.33 and 1.50 Å (126° apart) and 1 Br at 1.91 Å", "C4": "1 H at 1.09 Å, 2 C at 1.50 and 1.52 Å (C–C–C 110°) and 1 Cl at 1.82 Å", "C5, C9, C10, C13 and C15": "1 H at 1.08 to 1.09 Å and 2 C at 1.39 to 1.40 Å (C–C–C 120°)", "C6": "2 H at 1.09 and 1.10 Å (108° apart) and 2 C at 1.50 and 1.52 Å (C–C–C 108°)", "C7": "4 C (1 at 1.52, 2 at 1.53 and 1 at 1.54 Å)", "C8": "1 O at 1.42 Å and 3 C (1 at 1.52 and 2 at 1.54 Å)", "C11": "1 O at 1.23 Å, 1 N at 1.35 Å (O–C–N 126°) and 1 C at 1.54 Å", "C12 and C14": "2 H at 1.09 to 1.10 Å (109° apart), 1 N at 1.45 to 1.46 Å and 1 C at 1.51 to 1.53 Å (N–C–C 102 to 111°)", "C16": "3 C (1 at 1.39, 1 at 1.40 and 1 at 1.51 Å)", "H1, H2, H3, H4, H5, H6, H7, H8, H9, H10, H11, H12, H13, H14, H15 and H16": "1 C at 1.08 to 1.10 Å", "H17": "1 O at 0.98 Å, facing 1 O at 1.76 Å (O–H···O 168°)", "O1": "1 C at 1.23 Å", "O2": "1 H at 0.98 Å and 1 C at 1.42 Å", "N": "3 C (1 at 1.35, 1 at 1.45 and 1 at 1.46 Å)", "Br": "1 C at 1.91 Å", "Cl": "1 C at 1.82 Å"}, "lowest_mixture_of_other_formulas": [{"formula": "C", "share_of_atoms": 0.368}, {"formula": "CH4", "space_group": "I-43m", "share_of_atoms": 0.263, "formation_energy_eV_per_atom": -0.258, "structure_is_from": "the Materials Project"}, {"formula": "NH4Br", "space_group": "P-43m", "share_of_atoms": 0.158, "formation_energy_eV_per_atom": -0.6, "structure_is_from": "the Materials Project"}, {"formula": "(H3O)Cl·2H2O", "space_group": "Cc", "share_of_atoms": 0.145, "formation_energy_eV_per_atom": -1.036, "structure_is_from": "the Materials Project"}, {"formula": "(H3O)Cl", "space_group": "R3m", "share_of_atoms": 0.066, "formation_energy_eV_per_atom": -0.969, "structure_is_from": "the Materials Project"}], "energy_above_that_mixture_meV_per_atom": 220}, "structure": {"cell": {"a": 6.313, "b": 11.227, "c": 11.265, "alpha": 78.43, "beta": 75.71, "gamma": 85.66}, "sites": [["C", "2i", -0.0111, 0.2411, 0.2032], ["C", "2i", 0.0589, 0.2052, 0.9213], ["C", "2i", 0.0664, 0.1286, 0.1948], ["C", "2i", 0.0755, 0.3487, 0.1049], ["C", "2i", 0.187, 0.3486, 0.502], ["C", "2i", 0.2378, 0.093, 0.0887], ["C", "2i", 0.2591, 0.1974, 0.9771], ["C", "2i", 0.2897, 0.315, 0.0211], ["C", "2i", 0.2751, 0.2535, 0.4408], ["C", "2i", 0.2943, 0.3866, 0.5811], ["C", "2i", 0.3788, 0.4003, 0.8964], ["C", "2i", 0.3987, 0.6296, 0.3109], ["C", "2i", 0.4203, 0.7643, 0.4626], ["C", "2i", 0.4651, 0.1984, 0.8707], ["C", "2i", 0.471, 0.1969, 0.4589], ["C", "2i", 0.4921, 0.3306, 0.5991], ["H", "2i", 0.0459, 0.6133, 0.9477], ["H", "2i", 0.0622, 0.1256, 0.879], ["H", "2i", 0.0949, 0.7919, 0.0088], ["H", "2i", 0.062, 0.2854, 0.8478], ["H", "2i", 0.0358, 0.3939, 0.4859], ["H", "2i", 0.1407, 0.7407, 0.7189], ["H", "2i", 0.1915, 0.0101, 0.0657], ["H", "2i", 0.1931, 0.2249, 0.3777], ["H", "2i", 0.2264, 0.4607, 0.6291], ["H", "2i", 0.2295, 0.6648, 0.3236], ["H", "2i", 0.2669, 0.8087, 0.4487], ["H", "2i", 0.3929, 0.0735, 0.1169], ["H", "2i", 0.3979, 0.5306, 0.3244], ["H", "2i", 0.3897, 0.8361, 0.0953], ["H", "2i", 0.4465, 0.1479, 0.8006], ["H", "2i", 0.4603, 0.8774, 0.5882], ["H", "2i", 0.5026, 0.3666, 0.1015], ["O", "2i", 0.365, 0.5118, 0.8735], ["O", "2i", 0.4601, 0.2905, 0.0848], ["N", "2i", 0.4846, 0.3277, 0.8172], ["Br", "2i", 0.0446, 1.0036, 0.6734], ["Cl", "2i", 0.113, 0.4708, 0.1814]], "relaxed_in": "r²SCAN+rVV10", "before_relaxation": {"source": "a measured one from the Crystallography Open Database", "space_group": "P-1", "cell": {"a": 6.542, "b": 11.368, "c": 11.534, "alpha": 79.17, "beta": 75.11, "gamma": 85.85}, "sites": [["C", "2i", 0.0041, 0.2425, 0.2039], ["C", "2i", 0.061, 0.2053, 0.9292], ["C", "2i", 0.0783, 0.1324, 0.1938], ["C", "2i", 0.0825, 0.349, 0.1083], ["C", "2i", 0.2028, 0.3436, 0.5064], ["C", "2i", 0.2415, 0.0971, 0.0874], ["C", "2i", 0.2585, 0.1992, 0.9796], ["C", "2i", 0.2885, 0.3165, 0.022], ["C", "2i", 0.293, 0.2532, 0.4471], ["C", "2i", 0.298, 0.3822, 0.5857], ["C", "2i", 0.3707, 0.3997, 0.9005], ["C", "2i", 0.4154, 0.6287, 0.3044], ["C", "2i", 0.4259, 0.7613, 0.4543], ["C", "2i", 0.4555, 0.201, 0.8731], ["C", "2i", 0.4764, 0.2, 0.4658], ["C", "2i", 0.4849, 0.3306, 0.606], ["H", "2i", 0.0238, 0.6262, 0.9385], ["H", "2i", 0.0485, 0.1309, 0.9039], ["H", "2i", 0.0626, 0.7807, 0.0085], ["H", "2i", 0.0738, 0.2694, 0.8607], ["H", "2i", 0.0764, 0.3796, 0.4934], ["H", "2i", 0.1005, 0.7458, 0.7271], ["H", "2i", 0.2003, 0.0246, 0.0674], ["H", "2i", 0.2286, 0.2278, 0.3934], ["H", "2i", 0.2346, 0.4441, 0.6261], ["H", "2i", 0.2699, 0.6582, 0.317], ["H", "2i", 0.2996, 0.7978, 0.4417], ["H", "2i", 0.3772, 0.0818, 0.1076], ["H", "2i", 0.4143, 0.5418, 0.3192], ["H", "2i", 0.4201, 0.8292, 0.0985], ["H", "2i", 0.4363, 0.1544, 0.8146], ["H", "2i", 0.4628, 0.8624, 0.5745], ["H", "2i", 0.484, 0.353, 0.093], ["O", "2i", 0.3578, 0.5097, 0.8799], ["O", "2i", 0.4556, 0.2929, 0.0818], ["N", "2i", 0.4714, 0.3287, 0.821], ["Br", "2i", 0.0266, 0.9981, 0.6785], ["Cl", "2i", 0.1192, 0.4702, 0.1809]]}}, "measured": ["Measured at 299 K: a = 6.542 Å, b = 11.368 Å, c = 11.534 Å, α = 79.17°, β = 75.11° and γ = 85.85° (Journal of Organic Chemistry, 2006; COD 4021808). The relaxed volume is 6.9% smaller. In the measured cell, the relaxed fractional coordinates put every atom but H within 0.16 Å of its measured place, and every H within 0.34 Å. A measured place of H is often rough, above all where it was found with X-rays, which hardly see H and put it too near the atom that it is bonded to."], "notes_on_the_results": {"notes": ["DFT reaches this structure both by itself and after a learned potential has taken the relaxation's first steps. No distortion of lower symmetry was looked for, except any that an order of spins or orbitals brings, so the crystal may be unstable against one.", "Its volume ends 7% smaller than in the measured structure from which it began. The calculation leaves out thermal and zero-point expansion.", "The strongest bonds, judged by their lengths, form separate C₁₆H₁₇O₂NBrCl groups, and the shortest contact between those is H–O at 1.76 Å. Between atoms other than H it is O–O at 2.72 Å.", "No moments survive from a start with parallel spins.", "The band gap is indirect, from the zone-boundary point k = (0.5, 0, 0) to a point near k = (0.39, 0.53, 0.65). The least direct gap lies at the zone-boundary point k = (0.5, 0.5, 0). Here k is in the reciprocal axes of the conventional cell."]}, "run_times": {"relaxation_and_ground_state": ["The learned potential PET-MAD, first guess at the structure, which DFT may not use (76 atoms): 31 s on 4 vCPUs (Intel Xeon).", "r²SCAN+rVV10 single point, 2 runs (76 atoms, 12 k-points, spin-polarised): 11 to 18 s each on 16 vCPUs (AMD EPYC).", "r²SCAN+rVV10 relaxation, 4 runs (76 atoms): from 23 s (12 k-points, 8 steps) to 30 s (12 k-points, 12 steps) on 16 vCPUs (AMD EPYC), summing to 1.8 min.", "r²SCAN+rVV10 single point with band energies, 3 runs (76 atoms, 12 k-points): from 16 s (bands at 30 k-points) to 43 s (bands at 87 k-points) on 16 vCPUs, summing to 89 s.", "Together these used 62 vCPU-minutes."]}}